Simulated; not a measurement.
{"formula": "Y2MgTiN", "space_group": "P4/mmm", "property": "relaxed structure and formation energy", "method": {"name": "r²SCAN", "program": "dft", "known_error": "On compounds other than oxides and halides in our tests, it missed measured formation enthalpies by 0.06 eV per atom and volumes by 1.6% on average. Its competing phases and elements may have used any of our builds. Put on one zero, their energies agreed within 0.13 meV per atom in nine of ten, but about one magnetic run in fifty ended in another state."}, "notes": ["A learned potential took the relaxation's first steps, and DFT finished it. No distortion of lower symmetry was looked for, except any that an order of spins or orbitals brings, so the crystal may be unstable against one.", "The hull is built from a list of measured and predicted phases of these elements, in the same method. Most of those were relaxed by a learned potential and then loosely by DFT, which in a few left the potential's cell as it was.", "In our tests the cohesive energies of 22 transition metals missed by 0.4 eV per atom on average, and a compound carries its elements' errors in proportion.", "The states at the Fermi level are averaged over about 0.1 eV.", "The formation energy is relative to hcp Y (ferromagnetic in r²SCAN, unlike the real metal; the moments lower that metal by about 40 meV per Y atom), hcp Mg, ω-Ti (lower in r²SCAN than its usual form) and N₂ molecules.", "Our list of phases has no other structure of this formula, so none was compared.", "r²SCAN can give a metal moments that are too large, or that the real one lacks, and can choose the wrong order."], "values": {"formation_energy_eV_per_atom": -0.788, "energy_above_hull_meV_per_atom": 86, "cohesive_energy_eV_per_atom": 4.67, "band_gap_eV": 0.0, "states_at_fermi_level_per_eV_per_atom": 0.63, "unenhanced_sommerfeld_coefficient_mJ_per_K2_per_mol_of_atoms": 1.49, "density_g_per_cm3": 4.28, "volume_Å3_per_atom": 20.48, "magnetic_order": "antiferromagnetic", "kind_of_order_is_decided_in_this_method": true, "net_moment_μB_per_formula_unit": 0.0, "dimensions_of_bonding": 3, "is_polar": false, "nearest_neighbours_Å": {"Ti–N": 2.03, "Y–N": 2.51, "Y–Mg": 3.23}, "neighbours": {"Y": "2 N at 2.51 Å (180° apart), 4 Mg at 3.23 Å, 4 Ti at 3.23 Å and 4 Y at 3.55 Å", "Mg": "8 Y at 3.23 Å and 4 Ti at 3.55 Å", "Ti": "2 N at 2.03 Å (180° apart), 8 Y at 3.23 Å and 4 Mg at 3.55 Å", "N": "2 Ti at 2.03 Å (180° apart) and 4 Y at 2.51 Å [NTi₂Y₄ octahedron]"}, "lowest_mixture_of_other_formulas": [{"formula": "YMg", "space_group": "Pm-3m", "share_of_atoms": 0.4, "formation_energy_eV_per_atom": -0.112, "structure_is_from": "the Materials Project"}, {"formula": "Ti2N", "space_group": "P4_2/mnm", "share_of_atoms": 0.3, "formation_energy_eV_per_atom": -1.458, "structure_is_from": "the Materials Project"}, {"formula": "YN", "space_group": "Fm-3m", "share_of_atoms": 0.2, "formation_energy_eV_per_atom": -1.959, "structure_is_from": "the Materials Project"}, {"formula": "Y", "share_of_atoms": 0.1}], "energy_above_that_mixture_meV_per_atom": 86}, "structure": {"cell": {"a": 5.016, "c": 4.07}, "sites": [["Y", "2e", 0, 0.5, 0.5], ["Mg", "1a", 0, 0, 0], ["Ti", "1c", 0.5, 0.5, 0], ["N", "1d", 0.5, 0.5, 0.5]], "relaxed_in": "r²SCAN", "before_relaxation": {"source": "a calculated one from the Alexandria database", "space_group": "P4/mmm", "cell": {"a": 5.032, "c": 4.065}, "sites": [["Y", "2e", 0, 0.5, 0.5], ["Mg", "1a", 0, 0, 0], ["Ti", "1c", 0.5, 0.5, 0], ["N", "1d", 0.5, 0.5, 0.5]]}}, "run_times": {"relaxation_and_ground_state": ["The learned potential PET-MAD, first guess at the structure, which DFT may not use (5 atoms): 14 s on 4 vCPUs (AMD EPYC).", "r²SCAN single point, 14 runs: from 10 s (5 atoms, 300 k-points, light settings) to 45 s (10 atoms, 160 k-points, spin-polarised, light settings) on 4 vCPUs (Intel Xeon), summing to 5.3 min.", "r²SCAN single point, 2 runs (spin-polarised): 29 s (20 atoms, 128 k-points, light settings) and 35 s (10 atoms, 432 k-points) on 16 vCPUs (Intel Xeon).", "r²SCAN relaxation (5 atoms, 360 k-points, spin-polarised, 5 steps): 19 s on 4 vCPUs (Intel Xeon).", "r²SCAN relaxation (10 atoms, 180 k-points, spin-polarised, 5 steps): 17 s on 16 vCPUs (Intel Xeon).", "r²SCAN single point with band energies (10 atoms, 432 k-points, bands at 203 k-points, spin-polarised): 14 s on 16 vCPUs (AMD EPYC).", "Together these used 49 vCPU-minutes."]}}